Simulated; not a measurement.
{"formula": "HgIn2Se4", "space_group": "I-4", "property": "the band gap in LAK, TASK, mTASK or HLE17, semilocal stand-ins for a hybrid", "method": {"name": "a meta-GGA made for gaps, starting from the crystal as relaxed in r²SCAN+rVV10", "program": "VASP 6.6.1", "settings": {"functional": "mTASK"}, "run_in": "mTASK", "in_general": "Each meta-GGA is self-consistent on the ground state's structure and magnetic order, without spin–orbit coupling. In our tests against measured gaps, mean errors for s–p semiconductors and wide-gap insulators were: TASK +0.1 and −0.5 eV, mTASK +0.4 and +0.5, LAK −0.2 and −2.4, HLE17 −0.3 and −1.7, and r²SCAN −0.6 and −2.5. All were low for oxides with empty d shells, and TASK averaged −0.7 in oxides and fluorides. VASP gives the levels, and our own scripts find the band edges. Any check in GPAW calls Libxc through a wrapper of our own for LAK and HLE17, and makes some of its PAW files afresh."}, "values": {"band_gap_in_mTASK_in_eV": 1.92, "excess_of_the_least_direct_gap_over_the_band_gap_in_mTASK_in_eV": 0}, "structure": {"cell": {"a": 5.877, "c": 11.575}, "sites": [["Hg", "2a", 0, 0, 0], ["In", "2b", 0, 0, 0.5], ["In", "2c", 0, 0.5, 0.25], ["Se", "8g", 0.2217, 0.2674, 0.639]], "relaxed_in": "r²SCAN+rVV10", "starting_structure": "a measured one from the Crystallography Open Database"}, "notes_on_the_results": {"notes": ["Band gap in mTASK, by VASP, on the structure that r²SCAN+rVV10 gave: 1.92 eV, direct, at Γ.", "Band gap in r²SCAN+rVV10 itself, by our DFT code in the ground state: 1.00 eV, direct, at Γ."]}, "run_times": {"this_calculation": ["VASP, mTASK ground state and band-edge search (7 atoms, 5×5×5 k-mesh): 3.8 min on 16 vCPUs (Intel Xeon)."]}}